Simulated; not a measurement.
{"formula": "BaSr2O", "space_group": "Fd-3m", "property": "surface energy and work function", "of": {"face": "(1 0 0)", "terminations": ["Ba, with 2 Sr at 1.32 Å beneath it as cut", "O, with 2 Sr at 1.34 Å beneath it as cut"]}, "method": {"name": "r²SCAN+rVV10 on a slab", "program": "dft"}, "notes": ["The cut breaks 16.1 Ba–Sr (4.55 to 4.63 Å), 3.2 Ba–Ba (4.92 Å) and 3.2 Sr–O (2.41 Å) bonds per nm², for the two new faces together.", "The slab's two sides differ, so its energy and stress are their means, and any pair of numbers is in the order of the terminations.", "The slab is bare and stoichiometric. A learned potential (PET-OMat) chose its cut and starting positions, from which r²SCAN+rVV10 relaxed it, with its middle held.", "The remaining notes are on the crystal's structure and ground state.", "r²SCAN+rVV10 can give a metal moments that are too large, or that the real one lacks, and can choose the wrong order."], "caution": "Some of these results are doubtful; see the notes after them.", "values": {"mean_surface_energy_J_per_m2": null, "work_function_eV": null}, "structure": {"origin_choice": 2, "cell": {"a": 11.108}, "sites": [["Ba", "8a", 0.125, 0.125, 0.125], ["Sr", "16d", 0.5, 0.5, 0.5], ["O", "8b", 0.375, 0.375, 0.375]], "relaxed_in": "r²SCAN+rVV10", "starting_structure": "a calculated one from the Alexandria database", "slab": {"atoms": 16, "thickness_A": 11.0, "surface_cell": {"a": 7.77, "b": 7.98, "gamma": 90.0}}}, "ground_state": {"method": "r²SCAN+rVV10", "program": "dft", "energy_above_hull_meV_per_atom": 159, "magnetic_order": "antiferromagnetic"}, "notes_on_the_results": {"notes": ["The slab, or the cell that it's set against, may not have kept the crystal's state of spins and orbitals. So its figures are unreliable, and none is given as a value.", "The remaining notes are on the crystal's structure and ground state.", "In its magnetic order, a distortion strains the crystal by up to 1.6% and shifts atoms by up to 0.06 Å, which is averaged out in the structure that is given."], "on_the_method": {"known_error": "None applies, since it gives no value."}}, "run_times": {"this_property": ["The learned potential PET-OMat, first guess at the structure, which DFT may not use (16 atoms): 8 s on 4 vCPUs (Intel Xeon).", "The learned potential PET-OMat, screening and relaxations of candidate slabs, 3 runs (at most 96 atoms): from 57 s (1 face) to 3.8 min (8 faces) on 16 vCPUs, summing to 6.3 min.", "r²SCAN+rVV10 relaxation in a fixed cell, 7 runs (spin-polarised, cell with vacuum): from 5.1 min (32 atoms, 15 k-points, 5 steps) to 12 min (32 atoms, 15 k-points, 8 steps) on 16 vCPUs, summing to 53 min.", "r²SCAN+rVV10 single point, 8 runs: from 28 s (16 atoms, 294 k-points) to 11 min (32 atoms, 28 k-points, spin-polarised, cell with vacuum) on 16 vCPUs (AMD EPYC), summing to 35 min.", "Together these used 25 vCPU-hours.", "These runs were for 4 cuts of its faces together."]}}